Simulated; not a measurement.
{"formula": "GaVBr4", "space_group": "C2/m", "property": "band gap", "method": {"name": "HSE06, without phonons or spin–orbit coupling", "program": "dft", "known_error": "In our tests on 44 magnetic insulators of 3d metals, HSE06 missed the measured gap, mostly an edge of absorption, by 0.7 eV on average, and was usually too wide."}, "notes": ["Whether the gap is direct is judged in the zone of the magnetic cell, which is twice as large as the crystal's primitive cell and folds its bands.", "HSE06 can hold up moments and open a false gap in a compound that is really a metal, as many with one d electron or a mixed valence are.", "The remaining notes are on the crystal's structure and ground state.", "r²SCAN+U+rVV10 can choose the wrong magnetic order, or give one to a crystal that really has none."], "values": {"band_gap_eV": 0.66, "gap_type": "indirect", "least_direct_gap_eV": 1.05, "sizes_of_the_largest_moments_within_atomic_spheres_μB": {"V": 2.54, "Ga": 0.28}}, "structure": {"cell": {"a": 13.614, "b": 7.621, "c": 13.787, "beta": 107.16}, "sites": [["Ga", "2a", 0, 0, 0], ["Ga", "2d", 0, 0.5, 0.5], ["Ga", "4i", 0.2443, 0, 0.2495], ["V", "8j", 0.0089, 0.2489, 0.2654], ["Br", "4i", 0.1088, 0, 0.8382], ["Br", "4i", 0.1237, 0, 0.3757], ["Br", "4i", 0.3805, 0, 0.6151], ["Br", "4i", 0.3968, 0, 0.1532], ["Br", "8j", 0.1062, 0.2593, 0.6109], ["Br", "8j", 0.1346, 0.2592, 0.154]], "relaxed_in": "r²SCAN+U+rVV10 (U = 1 eV on V)", "starting_structure": "a calculated one from the Alexandria database"}, "ground_state": {"method": "r²SCAN+U+rVV10", "program": "dft", "energy_above_hull_meV_per_atom": 97, "band_gap_eV": 0.28, "magnetic_order": "antiferromagnetic"}, "notes_on_the_results": {"notes": ["The remaining notes are on the crystal's structure and ground state.", "The crystal's relaxation began in space group Imma with 12 atoms in the primitive cell, and didn't keep that symmetry.", "Against the structure on which the magnetic orders were first compared, the lowest one's relaxation shifts atoms by up to 0.33 Å."]}, "run_times": {"this_property": ["HSE06 single point with band energies, 3 runs (48 atoms, 9 k-points, spin-polarised): from 96 s (bands at 1 k-point) to 2.9 min (bands at 5 k-points) on 32 vCPUs (Intel Xeon), summing to 6.1 min.", "PBEsol+U single point, 2 runs (48 atoms, 4 k-points, spin-polarised): 26 to 31 s each on 4 vCPUs (Intel Xeon).", "PBEsol+U search for the lowest filling of the orbitals (48 atoms, 4 k-points, spin-polarised, light settings): 3.0 min on 4 vCPUs (Intel Xeon).", "Together these used 3.5 vCPU-hours."]}}